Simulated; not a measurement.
{"formula": "ZrO2", "space_group": "Fm-3m", "property": "a first look at the phonon spectrum and its stability", "method": {"name": "harmonic phonons in a learned potential, starting from the crystal as relaxed in r²SCAN", "program": "the learned potential PET-OMat", "settings": {"potential": "PET-OMat"}, "run_in": "PET-OMat", "by_quantity": ["highest phonon at Γ without LO–TO splitting: PET-OMat, harmonic, on a structure that the potential relaxed and DFT didn't"], "in_general": "The potential, and not DFT, relaxes the crystal. Force constants come from moving each atom in a supercell. A potential has no electric fields or spins, so the LO–TO splitting is missing. In PET-MAD, 14 of 217 non-magnetic crystals known at room temperature have imaginary modes, and nine in ten of the stable ones' entropies lie within 8% of measured ones (CRC Handbook; Robie and Hemingway, 1995). The potential gives the forces, and no DFT is run. Our own scripts relax the crystal, and find the force constants and frequencies at the calculated wavevectors. phonopy interpolates, and the scripts sum over its modes.", "caveats": ["Pure ZrO₂ is cubic only when very hot. Cubic crystals measured at room temperature usually hold Y or Ca, with O vacancies. This is the pure oxide."]}, "notes": ["Dispersion: every mode's frequency in cm⁻¹ along three lines from Γ, in the reciprocal axes of the conventional cell, up to the wave that doubles the primitive cell. A point with * is interpolated."], "caution": "Some of these results are doubtful; see the notes after them.", "values": {"has_no_imaginary_phonon_by_a_learned_potential": false, "lowest_optical_phonon_at_Γ_(negative_if_imaginary)_by_a_learned_potential_in_cm⁻¹": 224, "highest_phonon_at_Γ_without_the_LO_shift_by_a_learned_potential_in_cm⁻¹": 545, "lowest_phonon_among_the_waves_that_double_the_cell_(negative_if_imaginary)_by_a_learned_potential_in_cm⁻¹": -212, "most_imaginary_phonon_(negative_or_0_if_there_is_none)_by_a_learned_potential_in_cm⁻¹": -212, "top_of_the_phonon_spectrum_by_a_learned_potential_in_cm⁻¹": 674, "mean_phonon_frequency_by_a_learned_potential_in_cm⁻¹": null, "ratio_of_the_lowest_phonon_gap's_upper_edge_to_its_lower_(1_if_there_is_no_gap)_by_a_learned_potential": null, "zero-point_energy_by_a_learned_potential_in_meV_per_atom": null, "vibrational_entropy_at_298_K_by_a_learned_potential_in_J/(K·mol_of_atoms)": null, "harmonic_heat_capacity_at_298_K_by_a_learned_potential_in_J/(K·mol_of_atoms)": null}, "structure": {"cell": {"a": 5.089}, "sites": [["Zr", "4a", 0, 0, 0], ["O", "8c", 0.25, 0.25, 0.25]], "relaxed_in": "r²SCAN", "starting_structure": "a measured one from the Crystallography Open Database"}, "notes_on_the_results": {"notes": ["Harmonic phonons in the learned potential PET-OMat, which learned PBE, from moving each atom in a supercell at least 14 Å across. The potential itself relaxed the crystal, to 11.17 Å³ per atom, and every value here is for that structure, which DFT didn't relax. The potential has no electric fields, so a polar insulator's LO–TO splitting is missing, and the top of its spectrum may be too low.", "Stability: there are imaginary modes at 2 of the 8 wavevectors that were calculated. The lowest mode is 212i cm⁻¹ at X. It has 100% of its kinetic energy on O, and moves the atoms mostly along the wavevector. O moves furthest. So in this potential the crystal would distort at 0 K. A potential can invent such a mode, and only DFT can settle it.", "At Γ the optical modes are at 224 (×3) and 545 (×3) cm⁻¹. The whole spectrum's top is 674 cm⁻¹.", "On the zone's boundary, where a wave doubles the cell, the lowest mode at each point is 212i cm⁻¹ at X and 108 cm⁻¹ at L.", "The following don't count as values, since they need every mode to be real. With every imaginary mode, which is 1.7% of all, taken as a real one of the same size, the sums over the zone give a mean frequency of 342 cm⁻¹, a zero-point energy of 63.6 meV per atom, and at 298 K an entropy of 19.9 and a heat capacity of 19.4 J/(K·mol of atoms).", "Along (ζ, 0, 0), ζ = 0: 0 (×3), 224 (×3), 545 (×3); ζ = 1/4*: 48 (×2), 142, 246 (×2), 467, 513, 544 (×2); ζ = 1/2: 95 (×2), 226 (×2), 257, 403, 542 (×2), 652; ζ = 3/4*: 114 (×2), 163, 236 (×2), 325, 537 (×2), 671; ζ = 1: 212i, 120 (×2), 270 (×2), 342, 531 (×2), 661.", "Along (ζ, ζ, 0), ζ = 0: as above; ζ = 1/4*: 74, 90, 169, 261, 296, 509, 516, 547, 557; ζ = 1/2: 108, 140, 206, 247, 402, 425, 446, 553, 610; ζ = 3/4*: 121i, 125, 192, 247, 326, 349, 505, 539, 636; ζ = 1: 212i, 120 (×2), 270 (×2), 342, 531 (×2), 661.", "Along (ζ, ζ, ζ), ζ = 0: as above; ζ = 1/8*: 62 (×2), 103, 248 (×2), 427, 536, 538 (×2); ζ = 1/4: 98 (×2), 184, 293 (×2), 507, 522 (×2), 614; ζ = 3/8*: 106 (×2), 227, 344 (×2), 482, 500 (×2), 620; ζ = 1/2: 108 (×2), 239, 380 (×2), 480 (×2), 490, 564."], "on_the_method": {"caveats": ["Stability: there are imaginary modes at 2 of the 8 wavevectors that were calculated.", "The following don't count as values, since they need every mode to be real. With every imaginary mode, which is 1.7% of all, taken as a real one of the same size, the sums over the zone give a mean frequency of 342 cm⁻¹, a zero-point energy of 63.6 meV per atom, and at 298 K an entropy of 19.9 and a heat capacity of 19.4 J/(K·mol of atoms)."]}}, "run_times": {"this_calculation": ["The learned potential PET-OMat, relaxation, and finite-displacement phonons in a supercell (192 atoms, 18 displacements): 17 s on 4 vCPUs (AMD EPYC).", "phonopy, phonon spectrum and thermal properties from given force constants (3 atoms): 1 s on 4 vCPUs (Intel Xeon).", "phonopy, phonon dispersion from given force constants (3 atoms): 1 s on 4 vCPUs (Intel Xeon).", "Together these used 76 vCPU-seconds."]}}